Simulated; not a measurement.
{"formula": "SrFeRhAs2", "space_group": "I-4m2", "property": "magnetic ground state among collinear orders", "method": {"name": "r²SCAN", "program": "dft", "known_error": "On metals of V to Ni other than oxides and halides in our tests, it told rightly whether a magnet has a net moment or is an antiferromagnet in 82 of 96, made strong magnets' net moments 14% too large on average, and gave moments to 13 of 22 that have no magnetic order. Its competing phases and elements may have used any of our builds. Put on one zero, their energies agreed within 0.13 meV per atom in nine of ten, but about one magnetic run in fifty ended in another state."}, "notes": ["The moments are spins alone, and a site's is that within a sphere whose radius is about 0.4 of its atom's shortest bond.", "r²SCAN puts the magnetic metals Cr, Fe and Co too low in energy beside many of their compounds, so one that has been made can seem unstable, most of all where that element is among its competing phases.", "Plain r²SCAN's moments in the antiferromagnetic metals that we tested were about right where the measured ones are large, but 1 to 2 μB too high where those are about 2 μB or less. Plain r²SCAN also gives moments, small or large, to many metals that have no magnetic order."], "caution": "Some of these results are doubtful; see the notes after them.", "values": {"magnetic_order": "antiferromagnetic", "kind_of_order_is_decided_in_this_method": true, "net_moment_μB_per_formula_unit": 0.0, "site_moments_μB": {"Fe": [2.79, -2.79], "Rh": [0.07, -0.07]}, "list_of_orders": [{"order": "the ground state's order (spins opposed in all of the Fe–Fe pairs at 4.10 Å and half at 6.57 Å)", "energy_meV_per_magnetic_atom": -225}, {"order": "spins opposed in half of the Fe–Fe pairs at 4.10 Å and half at 6.57 Å", "energy_meV_per_magnetic_atom": -117}, {"order": "parallel spins", "energy_meV_per_magnetic_atom": 0}, {"order": "spins opposed in none of the Fe–Fe pairs at 4.10 Å and all at 6.57 Å", "energy_meV_per_magnetic_atom": 9.0}]}, "structure": {"cell": {"a": 4.097, "c": 11.834}, "sites": [["Sr", "2a", 0, 0, 0], ["Fe", "2c", 0, 0.5, 0.25], ["Rh", "2d", 0, 0.5, 0.75], ["As", "4e", 0, 0, 0.3602]], "relaxed_in": "r²SCAN", "starting_structure": "a calculated one, made by putting other elements into a structure from the Materials Project or the Crystallography Open Database and relaxing it with the learned potential PET-OMat"}, "ground_state": {"method": "r²SCAN", "program": "dft", "energy_above_hull_meV_per_atom": 37}, "notes_on_the_results": {"notes": ["By their coarse meshes of k-points, the list's energies can be several meV off.", "Spins are opposed in all of the Fe–Fe pairs at 4.10 Å and in none at 5.79 Å. The spins form alternating (110) layers, 2.9 Å apart.", "This is the lowest state found from five collinear starts. The list's distances and energies, per Fe, are from rougher runs with fewer k-points, on the structure relaxed from parallel spins. With the two compared states relaxed and with the full k-points, this state lies 234 meV per Fe below parallel spins. The list leaves out the state without moments, which lies at +334.", "In its magnetic order, a distortion strains the crystal by up to 0.8%, which is averaged out in the structure that is given."]}}